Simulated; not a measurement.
{"formula": "VNiPd", "space_group": "Pmmm", "property": "plasma frequency and Fermi velocity", "method": {"name": "r²SCAN", "program": "The DFT code and BoltzTraP2 26.3.1", "known_error": "In our tests on 28 metals, its plasma frequencies missed the measured ones by 13% in the median and were mostly too high, most of all in the magnets Fe and FeSn, at 1.7 and 2.6 times the measured."}, "notes": ["BoltzTraP2 interpolated the bands from 4001 irreducible k-points. The sums over the Fermi surface are at 300 K, without spin–orbit coupling, averaged over magnetic domains. The plasma frequency is Drude's, unscreened. All electrons are taken to have one mean free path λ, which isn't calculated. Correlations that make electrons heavier are left out.", "These are the figures of the magnetic order that is given, and can change much with that order.", "The remaining notes are on the crystal's structure and ground state.", "r²SCAN can give a metal moments that are too large, or that the real one lacks, and can choose the wrong order."], "caution": "The crystal's structure or ground state is in some doubt; see the notes after the results.", "values": {"plasma_frequency_eV": 2.46, "rms_fermi_velocity_1e5_m_per_s": 2.06, "resistivity_times_mean_free_path_1e-16_ohm_m2": 19.0, "lowest_plasma_frequency_eV": 1.71, "highest_plasma_frequency_eV": 2.97, "resistivity_times_mean_free_path_along_best_axis_1e-16_ohm_m2": 14.4, "resistivity_times_mean_free_path_along_worst_axis_1e-16_ohm_m2": 33.9}, "structure": {"cell": {"a": 2.677, "b": 3.579, "c": 8.016}, "sites": [["V", "1a", 0, 0, 0], ["V", "1h", 0.5, 0.5, 0.5], ["Ni", "2q", 0, 0, 0.3472], ["Pd", "2t", 0.5, 0.5, 0.1747]], "relaxed_in": "r²SCAN", "starting_structure": "a calculated one from the Open Quantum Materials Database"}, "ground_state": {"method": "r²SCAN", "program": "dft", "energy_above_hull_meV_per_atom": 49, "magnetic_order": "antiferromagnetic"}, "notes_on_the_results": {"notes": ["The plasma frequency is 2.97 eV along a, 2.53 along b and 1.71 along c, with a root mean square of 2.46. On their own k-mesh, these sums have 0.70 states per eV and atom at the Fermi level.", "The resistivity times λ is 14.4 × 10⁻¹⁶ Ω m² along a, 16.9 along b and 33.9 along c, with a harmonic mean of 19.0.", "The remaining notes are on the crystal's structure and ground state.", "In its magnetic order, a distortion shifts atoms by up to 0.01 Å, which is averaged out in the structure that is given."]}, "run_times": {"this_property": ["r²SCAN single point with band energies, 37 runs (24 atoms, 384 k-points, spin-polarised): from 5.8 min (bands at 212 k-points) to 11 min (bands at 160 k-points) on 16 vCPUs (Intel Xeon), summing to 5.1 h.", "BoltzTraP2, band interpolation and Boltzmann transport, 4 runs (24 atoms, 28 bands): from 6 s (84 irreducible k-points) to 15 s (1,489 irreducible k-points) on 4 vCPUs (AMD EPYC), summing to 36 s.", "BoltzTraP2, band interpolation and Boltzmann transport (24 atoms, 28 bands, 4,001 irreducible k-points): 42 s on 32 vCPUs (AMD EPYC).", "Together these used 82 vCPU-hours."]}}